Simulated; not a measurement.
{"formula": "KLiCu2Te2", "space_group": "C2/m", "property": "Bader charges", "method": {"name": "r²SCAN, with Bader's analysis of the density", "program": "our DFT code", "known_error": "In our tests on over 100 crystals, our DFT code's and VASP's mean charges of an element differed by 0.01 e in the median, and by about 0.3 e at most, in perchlorates, where our DFT code's match a calculation with all the electrons."}, "notes": ["Sites are numbered by element in the order of the structure's list, and are given only where an element's atoms differ by 0.05 e or more.", "A Bader charge is not an oxidation state: in a salt it's usually smaller, and in an alloy it also counts how the atoms share the space.", "Our own script averages the atoms' charges, and gives any maximum of the density on a bond between two like atoms of a non-metal or metalloid to those atoms.", "The values leave out spin–orbit coupling.", "The remaining notes are on the crystal's structure and ground state.", "r²SCAN puts Cu's and Ag's filled d levels too high, so such a compound's gap is typically 0.6 to 1.1 eV too narrow, and can close."], "structure": {"cell": {"a": 16.98, "b": 4.261, "c": 8.807, "beta": 113.05}, "sites": [["K", "4i", 0.1377, 0, 0.0441], ["Li", "4i", 0.3152, 0, 0.5426], ["Cu", "4i", 0.05, 0, 0.4172], ["Cu", "4i", 0.4225, 0, 0.4026], ["Te", "4i", 0.1925, 0, 0.6824], ["Te", "4i", 0.4819, 0, 0.7659]], "relaxed_in": "r²SCAN", "starting_structure": "a calculated one, made by putting other elements into a structure from the Materials Project or the Crystallography Open Database and relaxing it with the learned potential PET-OMat"}, "values": {"mean_charges_e": {"K": 0.81, "Li": 0.87, "Cu": 0.15, "Te": -0.99}, "charges_of_unlike_sites_e": {"Te1": -1.14, "Te2": -0.84}, "mean_basin_volumes_Å3": {"K": 23.2, "Li": 3.9, "Cu": 14.6, "Te": 45.1}}, "ground_state": {"method": "r²SCAN", "program": "our DFT code", "energy_above_hull_meV_per_atom": 28, "magnetic_order": "none"}, "run_times": {"this_property": ["Our DFT code, r²SCAN single point with Bader charges (12 atoms, 144 k-points): 63 s on 4 vCPUs (Intel Xeon)."]}}